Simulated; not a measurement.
{"property": "hyperfine couplings of a paramagnetic defect, as ESR and ENDOR would see them", "host": "wurtzite GaN", "formula": "GaN", "defect": "Ca on a site of Ga next to an interstitial H", "symbol": "Ca_Ga–H_i", "charge": 1, "spin_S": "1/2", "method": "Every coupling is calculated by DFT, and not measured, in the plane-wave PAW program VASP 6.6.1 (a patched build), with the tensors as in Szász, Hornos, Marsman and Gali (Phys. Rev. B 88, 075202). Each is under its method's name: the screened hybrid HSE06; DD-PBE0, an unscreened hybrid with a share of 1/ε∞ = 0.184 of exact exchange (with ε∞ from r²SCAN in our DFT code); the meta-GGA r²SCAN; or the GGA PBEsol. With less exact exchange a trapped carrier tends to spread further. The cell has 156 sites, on r²SCAN's lattice from our DFT code, with the Γ point alone, a cutoff of 405 eV and the PAW files Ca_sv_GW, Ga_d_GW, H and N. The starting structure and the spin came from an earlier search over sites, shapes and spins, in r²SCAN and HSE06 in our DFT code. HSE06 relaxed it at that spin, aiming at forces under 0.05 eV/Å. Each method was then made self-consistent at that one structure and spin, from HSE06's orbitals. To show the one k-point's error, which is probably smaller in the hybrids, PBEsol was also run on a 2×2×2 Monkhorst–Pack mesh. The contact term includes VASP's perturbative term for the core's polarisation at N, which VASP finds with a GGA's potential in every method. It leaves out the frozen core's polarisation at Ca and Ga. The calculation is scalar-relativistic, with no spin–orbit coupling, and so has no g shift and no orbital term. It has no vibrations either. Nuclear spins, moments and abundances are from EasySpin's table, after Stone (IAEA INDC(NDS)-0658 and 0650).", "lab_check": "For nuclei other than transition-metal guests' own, the method passed its check against 73 measured couplings of 45 centres: HSE06's median error in a coupling's size was 7%, with 65 within 30%. DD-PBE0's was 7%, r²SCAN's 10% and PBEsol's 19%. HSE06's median error in 16 measured quadrupole couplings' sizes was 8%, and 58 of 71 centres had the point group of their source's model. Signs weren't checked, and many of the measured values were read from abstracts or from others' tables. Another 8 measured centres have no finished calculation.", "known_error": "In tests in HSE06 on a few centres, the largest coupling of the atom with the most spin changed by up to 7% in a cell twice as large (5 centres, in SiC, AlN, Si₃N₄ and HfO₂), by up to 3% with a higher cutoff and finer grids (9 centres), and by under 1% when relaxed further (10). In the first two of those tests, weaker couplings changed by up to 11% and 6%. All of those were at the Γ point. For five more centres in smaller cells of InGaZnO₄, In₂O₃ and ZnO, three of them at a mean-value point, the higher cutoff and finer grids changed none by over 4%. In narrower gaps the spin reaches further, and the errors are larger: for Se⁺ in Si, in PBEsol, 512 sites on a mesh changed the nearest Si's coupling by about 20%, and a weaker one by over a factor of two. Each PAW file was tested on a few small radicals or free ions, against all-electron X2C in PySCF in the same functional, with the coupling's operator by our own code. Each isotope below has VASP's error in a for the worst test with s-like spin, and for the worst with pure p or d spin, whose a comes from polarisation alone, where there was such a test. Those errors are percentages of the all-electron HSE06 value, and a positive one lies on the side away from zero. With p or d spin, much of r²SCAN's and PBEsol's difference from HSE06 in a is this error in the core's treatment, so b and the atoms' spins compare the functionals more fairly. The field gradients weren't tested in that way. Quadrupole couplings of B, Zn, Ga, Ge and In may be somewhat off. Searching 61 defects again, with three times the random moves, found a lower state at 7 of their 183 stable charges (4%).", "definitions": "Couplings are for H = S·A·I, with the state's whole spin S, and include the sign of the isotope's magnetic moment. The isotropic part a is the contact term. The axial part b is half of the dipolar principal value of largest size, so an axial tensor has a + 2b along its axis and a − b across it. At g = 2, 28.0 MHz splits a line by 1 mT. Vzz is the electric field gradient's principal value of largest size, and η is |Vxx − Vyy|/|Vzz|. In the methods other than HSE06, b and Vzz are from the principal values whose axes lie nearest to HSE06's. An atom's spin is the net spin, in electrons, of all the space that is nearer to it than to any other atom, so a vacancy's is shared among its neighbours. The parts by angular momentum are those within its PAW sphere, which misses much of a diffuse orbital and can take in some of a neighbour's. Places are in Å from the defect's middle. They and the axes are in the Cartesian frame of the primitive cell below. A small v is a vacancy.", "structure_in_HSE06": {"in_words": "One Ca lies on a 4-fold site of Ga, with 4 N at 2.20 to 2.28 Å. One H lies between the sites, with 1 N at 1.02 Å. Those two atoms are 3.29 Å apart.", "atoms_as_element_x_y_z_spin": ["Ca -1.38 0.76 0.48 0.04", "H 1.38 -0.76 -0.48 0.00", "N 0.54 -0.28 -0.16 0.00", "Ga 0.17 -2.05 0.70 0.00", "Ga 1.88 0.94 0.70 0.00", "Ga 0.18 -0.07 -2.13 0.00", "N 3.39 -0.05 0.00 0.00", "N 1.77 -2.85 0.00 0.00", "N -1.43 2.89 -0.06 0.01", "N -1.43 0.85 2.71 0.01", "N -3.34 -0.24 -0.12 0.75", "Ga 3.36 -1.91 0.64 0.00", "Ga 3.37 -0.05 -1.97 0.00", "Ga 1.76 -2.84 -1.97 0.00"]}, "spin_on_all_atoms_by_element": {"HSE06": {"Ca": 0.04, "Ga": -0.02, "H": 0.0, "N": 0.98}, "DD-PBE0": {"Ca": 0.04, "Ga": -0.02, "H": 0.0, "N": 0.98}, "r²SCAN": {"Ca": 0.03, "Ga": -0.03, "H": 0.0, "N": 1.0}, "PBEsol": {"Ca": 0.03, "Ga": 0.0, "H": 0.0, "N": 0.97}, "PBEsol on the mesh": {"Ca": 0.03, "Ga": 0.01, "H": 0.0, "N": 0.96}}, "isotopes": {"⁴³Ca": {"I": "7/2", "γ/2π_MHz/T": -2.869, "Q_barn": -0.0408, "natural_abundance_percent": 0.135, "tests_on_radicals": {"with s-like spin": {"all_electron_a_in_HSE06_MHz": -299, "VASP's_error_percent": {"HSE06": 2, "r²SCAN": 3, "PBEsol": 3}}, "VASP's_error_in_b_in_HSE06_percent": -3}}, "¹H": {"I": "1/2", "γ/2π_MHz/T": 42.577, "natural_abundance_percent": 99.9885, "tests_on_radicals": {"with s-like spin": {"all_electron_a_in_HSE06_MHz": 1440, "VASP's_error_percent": {"HSE06": 0, "r²SCAN": 1, "PBEsol": 0}}}}, "⁶⁹Ga": {"I": "3/2", "γ/2π_MHz/T": 10.248, "Q_barn": 0.171, "natural_abundance_percent": 60.108, "tests_on_radicals": {"with s-like spin": {"all_electron_a_in_HSE06_MHz": 1783, "VASP's_error_percent": {"HSE06": -1, "r²SCAN": -3, "PBEsol": 0}}, "with pure p spin": {"all_electron_a_in_HSE06_MHz": -310, "VASP's_error_percent": {"HSE06": 22, "r²SCAN": 31, "PBEsol": 5}}, "VASP's_error_in_b_in_HSE06_percent": -2}}, "¹⁴N": {"I": "1", "γ/2π_MHz/T": 3.078, "Q_barn": 0.02044, "natural_abundance_percent": 99.632, "tests_on_radicals": {"with s-like spin": {"all_electron_a_in_HSE06_MHz": 127, "VASP's_error_percent": {"HSE06": 2, "r²SCAN": 13, "PBEsol": 5}}, "with pure p spin": {"all_electron_a_in_HSE06_MHz": 26.2, "VASP's_error_percent": {"HSE06": 6, "r²SCAN": 67, "PBEsol": 22}}, "VASP's_error_in_b_in_HSE06_percent": 3}}}, "about_the_shells": "No symmetry was imposed on the runs. The approximate point group has those of the crystal's operations that keep the nearby atoms within 0.07 Å (0.2 Å in a flexible network, if its bonds match), and the main spins and their couplings within 15%, in HSE06 or on a mesh if one was run. Spins and tensors are averaged over it, since the supercell and its k-point often have less symmetry than the defect. Where they split like nuclei by more than that, the group found is too low. A shell is the nuclei of one element that lie about as far from the defect's middle and whose principal values match within about 5% of the largest, by symmetry or by chance. Its values are their mean, and its place, neighbours and axis are those of one of them. Only the defect's own atoms, those with the most spin and the most strongly coupled are given, and none that lies nearly as close to the defect's image in the next cell. The values are for one frozen structure, whose spin can be gathered on fewer atoms than ESR finds. A real centre that hops or tunnels between like distortions shows their average, and one on another of the host's sites may differ.", "approximate_point_group": "C1", "shells": [{"nucleus": "⁴³Ca", "count": 1, "role": "the defect's own", "place_Å": "-1.38 0.76 0.48", "from_the_nearest_atom_with_the_most_spin_Å": 2.28, "neighbours": "4 N at 2.20 to 2.28 Å", "spin_on_each_atom": {"HSE06": 0.043, "DD-PBE0": 0.041, "r²SCAN": 0.033, "PBEsol": 0.026, "PBEsol on the mesh": 0.03}, "spin_in_its_sphere_in_HSE06": {"s": 0.008, "p": 0.009, "d": 0.027}, "isotropic_a_MHz": {"HSE06": -19.7, "DD-PBE0": -13.6, "r²SCAN": -6.58, "PBEsol": -0.41, "PBEsol on the mesh": 1.36}, "axial_b_MHz": {"HSE06": -5.5, "DD-PBE0": -5.22, "r²SCAN": -3.98, "PBEsol": -2.76, "PBEsol on the mesh": -3.56}, "principal_values_in_HSE06_MHz": [-30.7, -14.3, -14.2], "axis_of_b_in_HSE06": "0.83 0.49 0.27", "quadrupole_coupling_eQVzz/h_MHz": {"HSE06": -3.49, "DD-PBE0": -3.2, "r²SCAN": -2.1, "PBEsol": -1.26, "PBEsol on the mesh": -1.6}, "η_in_HSE06": 0.2}, {"nucleus": "¹H", "count": 1, "role": "the defect's own", "place_Å": "1.38 -0.76 -0.48", "from_the_nearest_atom_with_the_most_spin_Å": 4.76, "neighbours": "1 N at 1.02 Å", "spin_on_each_atom": {"HSE06": 0.0, "DD-PBE0": 0.0, "r²SCAN": 0.0, "PBEsol": 0.0, "PBEsol on the mesh": 0.0}, "isotropic_a_MHz": {"HSE06": 0.34, "DD-PBE0": 0.31, "r²SCAN": 0.12, "PBEsol": 0.0, "PBEsol on the mesh": 0.03}, "axial_b_MHz": {"HSE06": 0.67, "DD-PBE0": 0.62, "r²SCAN": 0.47, "PBEsol": 0.33, "PBEsol on the mesh": 0.39}, "principal_values_in_HSE06_MHz": [1.69, -0.38, -0.28], "axis_of_b_in_HSE06": "0.98 -0.17 -0.05"}, {"nucleus": "⁶⁹Ga", "count": 1, "place_Å": "-3.07 -2.01 0.68", "from_the_nearest_atom_with_the_most_spin_Å": 1.96, "neighbours": "4 N at 1.92 to 1.96 Å", "spin_on_each_atom": {"HSE06": -0.008, "DD-PBE0": -0.006, "r²SCAN": -0.006, "PBEsol": -0.001, "PBEsol on the mesh": -0.001}, "spin_in_its_sphere_in_HSE06": {"s": -0.006, "p": -0.011, "d": 0.009}, "isotropic_a_MHz": {"HSE06": -105, "DD-PBE0": -101, "r²SCAN": -93.4, "PBEsol": -53.5, "PBEsol on the mesh": -56.9}, "axial_b_MHz": {"HSE06": 1.91, "DD-PBE0": 2.45, "r²SCAN": 2.65, "PBEsol": 2.45, "PBEsol on the mesh": 2.59}, "principal_values_in_HSE06_MHz": [-108, -107, -102], "axis_of_b_in_HSE06": "0.52 0.84 0.14", "quadrupole_coupling_eQVzz/h_MHz": {"HSE06": 21.1, "DD-PBE0": 19.8, "r²SCAN": 15.5, "PBEsol": 11.8, "PBEsol on the mesh": 12.7}, "η_in_HSE06": 0.45}, {"nucleus": "⁶⁹Ga", "count": 1, "place_Å": "-4.72 0.91 0.67", "from_the_nearest_atom_with_the_most_spin_Å": 1.96, "neighbours": "4 N at 1.93 to 1.96 Å", "spin_on_each_atom": {"HSE06": -0.008, "DD-PBE0": -0.007, "r²SCAN": -0.007, "PBEsol": -0.001, "PBEsol on the mesh": -0.001}, "spin_in_its_sphere_in_HSE06": {"s": -0.006, "p": -0.012, "d": 0.009}, "isotropic_a_MHz": {"HSE06": -101, "DD-PBE0": -96.9, "r²SCAN": -90.0, "PBEsol": -52.5, "PBEsol on the mesh": -58.1}, "axial_b_MHz": {"HSE06": 1.76, "DD-PBE0": 2.29, "r²SCAN": 2.6, "PBEsol": 2.57, "PBEsol on the mesh": 2.83}, "principal_values_in_HSE06_MHz": [-104, -102, -97.5], "axis_of_b_in_HSE06": "0.97 0.14 0.17", "quadrupole_coupling_eQVzz/h_MHz": {"HSE06": 21.9, "DD-PBE0": 20.7, "r²SCAN": 16.6, "PBEsol": 13.1, "PBEsol on the mesh": 14.1}, "η_in_HSE06": 0.13}, {"nucleus": "¹⁴N", "count": 1, "role": "the one with the most spin in HSE06", "place_Å": "-3.34 -0.24 -0.12", "neighbours": "3 Ga at 1.96 to 1.98 Å and 1 Ca at 2.28 Å", "spin_on_each_atom": {"HSE06": 0.753, "DD-PBE0": 0.695, "r²SCAN": 0.531, "PBEsol": 0.336, "PBEsol on the mesh": 0.387}, "spin_in_its_sphere_in_HSE06": {"s": 0.019, "p": 0.495}, "isotropic_a_MHz": {"HSE06": 26.6, "DD-PBE0": 23.5, "r²SCAN": 34.4, "PBEsol": 10.6, "PBEsol on the mesh": 11.9}, "core's_part_of_a_in_HSE06_MHz": -35.9, "axial_b_MHz": {"HSE06": 35.3, "DD-PBE0": 32.8, "r²SCAN": 25.4, "PBEsol": 15.4, "PBEsol on the mesh": 17.7}, "principal_values_in_HSE06_MHz": [97.2, -8.74, -8.67], "axis_of_b_in_HSE06": "0.82 0.48 0.31", "quadrupole_coupling_eQVzz/h_MHz": {"HSE06": 4.04, "DD-PBE0": 3.52, "r²SCAN": 1.88, "PBEsol": 0.29, "PBEsol on the mesh": 0.55}, "η_in_HSE06": 0.03}, {"nucleus": "⁶⁹Ga", "count": 1, "place_Å": "-3.09 -0.08 -2.08", "from_the_nearest_atom_with_the_most_spin_Å": 1.98, "neighbours": "4 N at 1.91 to 1.98 Å", "spin_on_each_atom": {"HSE06": -0.005, "DD-PBE0": -0.004, "r²SCAN": -0.005, "PBEsol": 0.0, "PBEsol on the mesh": 0.0}, "spin_in_its_sphere_in_HSE06": {"s": -0.005, "p": -0.01, "d": 0.009}, "isotropic_a_MHz": {"HSE06": -85.9, "DD-PBE0": -83.1, "r²SCAN": -80.8, "PBEsol": -46.9, "PBEsol on the mesh": -51.6}, "axial_b_MHz": {"HSE06": 2.03, "DD-PBE0": 1.94, "r²SCAN": 1.55, "PBEsol": 1.66, "PBEsol on the mesh": 1.71}, "principal_values_in_HSE06_MHz": [-89.6, -86.1, -81.8], "quadrupole_coupling_eQVzz/h_MHz": {"HSE06": 24.9, "DD-PBE0": 23.4, "r²SCAN": 18.9, "PBEsol": 14.6, "PBEsol on the mesh": 15.8}, "η_in_HSE06": 0.51}, {"nucleus": "⁶⁹Ga", "count": 1, "place_Å": "-4.63 -4.69 0.64", "from_the_nearest_atom_with_the_most_spin_Å": 4.69, "neighbours": "4 N at 1.93 to 1.95 Å", "spin_on_each_atom": {"HSE06": 0.003, "DD-PBE0": 0.003, "r²SCAN": 0.002, "PBEsol": 0.003, "PBEsol on the mesh": 0.003}, "spin_in_its_sphere_in_HSE06": {"s": -0.001, "p": 0.004, "d": 0.002}, "isotropic_a_MHz": {"HSE06": -12.6, "DD-PBE0": -16.1, "r²SCAN": -23.9, "PBEsol": -15.6, "PBEsol on the mesh": -12.7}, "axial_b_MHz": {"HSE06": 3.19, "DD-PBE0": 3.44, "r²SCAN": 3.08, "PBEsol": 2.66, "PBEsol on the mesh": 2.7}, "principal_values_in_HSE06_MHz": [-15.9, -15.7, -6.25], "axis_of_b_in_HSE06": "-0.01 0.95 -0.31", "quadrupole_coupling_eQVzz/h_MHz": {"HSE06": -6.01, "DD-PBE0": -5.9, "r²SCAN": -5.03, "PBEsol": -4.12, "PBEsol on the mesh": -4.37}, "η_in_HSE06": 0.99}, {"nucleus": "¹⁴N", "count": 1, "place_Å": "-4.66 -2.84 -0.01", "from_the_nearest_atom_with_the_most_spin_Å": 2.92, "neighbours": "4 Ga at 1.92 to 1.96 Å", "spin_on_each_atom": {"HSE06": 0.066, "DD-PBE0": 0.073, "r²SCAN": 0.072, "PBEsol": 0.06, "PBEsol on the mesh": 0.061}, "spin_in_its_sphere_in_HSE06": {"s": 0.002, "p": 0.049}, "isotropic_a_MHz": {"HSE06": 3.51, "DD-PBE0": 2.84, "r²SCAN": 4.34, "PBEsol": 1.6, "PBEsol on the mesh": 1.48}, "core's_part_of_a_in_HSE06_MHz": -3.71, "axial_b_MHz": {"HSE06": 3.73, "DD-PBE0": 4.07, "r²SCAN": 4.02, "PBEsol": 3.2, "PBEsol on the mesh": 3.15}, "principal_values_in_HSE06_MHz": [11.0, -0.23, -0.21], "axis_of_b_in_HSE06": "0.59 0.81 0.05", "quadrupole_coupling_eQVzz/h_MHz": {"HSE06": 0.36, "DD-PBE0": 0.41, "r²SCAN": 0.36, "PBEsol": 0.26, "PBEsol on the mesh": 0.25}, "η_in_HSE06": 0.35}], "agreement_between_methods": {"about": "Each is against HSE06. The overlap is 1 − Σ|s − s′|/Σ(|s| + |s′|) over all atoms, and is 1 where their spins are the same. The counts and the mean are over the shells above that have a principal value of 5 MHz or more in HSE06, and the mean is of the changes' sizes, in the principal value whose axis lies nearest to that of HSE06's largest.", "DD-PBE0": {"overlap_of_the_atoms'_spins": 0.94, "shells_with_the_same_sign_of_a": "7 of 7", "same_strongest_shell": true, "mean_change_in_the_largest_principal_value_percent": 9}, "r²SCAN": {"overlap_of_the_atoms'_spins": 0.77, "shells_with_the_same_sign_of_a": "7 of 7", "same_strongest_shell": true, "mean_change_in_the_largest_principal_value_percent": 25}, "PBEsol": {"overlap_of_the_atoms'_spins": 0.56, "shells_with_the_same_sign_of_a": "7 of 7", "same_strongest_shell": true, "mean_change_in_the_largest_principal_value_percent": 46}}, "host_crystal": {"space_group": "P6_3mc", "primitive_cell_Å": ["3.1839 0.0000 0.0000", "-1.5920 2.7574 0.0000", "0.0000 0.0000 5.1846"], "supercell_matrix": [[3, -1, 1], [-2, -3, 2], [1, -2, -2]], "nearest_image_Å": 12.6}, "run_times": ["a rough start in PBEsol or PBEsol+U, an HSE06 relaxation, and the couplings in HSE06 and then in the three other methods, and in PBEsol on a mesh, in VASP (157 atoms): 6,918 s on 32 vCPUs (AMD EPYC)."]}